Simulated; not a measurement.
{"formula": "Cu3ZnFe4O12", "space_group": "Im-3", "property": "magnetic ordering temperature, exchange couplings and magnons", "method": {"name": "r²SCAN linear response, with a classical Monte Carlo", "program": "The DFT code and UppASD 6.0.2"}, "notes": ["These values belong to the calculated collinear order, which may well not be the real one, and another order would have others.", "The spins are turned slightly, with all the electrons free to relax, and the energy is mapped on E = −Σ J e·e over pairs of unit vectors, so a positive J favours parallel spins.", "The response leaves out the U with which the crystal was relaxed.", "The model leaves out anisotropy, which can hold a collinear order against a small gain.", "The Curie–Weiss temperature is much rougher than an ordering temperature, and can have the wrong sign where couplings compete.", "A coupling's neighbours are the number of such pairs that an atom of its first site has, on average.", "The remaining notes are on the crystal's structure and ground state.", "r²SCAN+U can choose the wrong magnetic order, or give one to a crystal that really has none."], "caution": "Some of these results are doubtful; see the notes after them.", "structure": {"cell": {"a": 7.308}, "sites": [["Cu", "6b", 0, 0.5, 0.5], ["Zn", "2a", 0, 0, 0], ["Fe", "8c", 0.25, 0.25, 0.25], ["O", "24g", 0, 0.1684, 0.3107]], "relaxed_in": "r²SCAN+U (U = 3 eV on Cu and 2.5 eV on Fe)", "starting_structure": "a calculated one from the Alexandria database"}, "values": {"curie_temperature_K": null, "mean_field_temperature_K": null, "curie_weiss_temperature_K": -266, "model_keeps_the_order": false, "magnon_bandwidth_meV": null, "mean_spins_with_what_they_induce_μB": {"Fe": 4.31}, "chief_couplings": [{"pair": "Fe–Fe", "distance_Å": 3.65, "neighbours": 3, "spins": "opposed", "J_meV": -27.9}, {"pair": "Fe–Fe", "distance_Å": 3.65, "neighbours": 3, "spins": "parallel", "J_meV": 15.6}, {"pair": "Fe–Fe", "distance_Å": 5.17, "neighbours": 12, "spins": "half opposed", "J_meV": {"from": -0.5, "to": 1.5}}, {"pair": "Fe–Fe", "distance_Å": 6.33, "neighbours": 8, "spins": "parallel", "J_meV": {"from": -1.0, "to": 0.4}}, {"pair": "Fe–Fe", "distance_Å": 7.31, "neighbours": 3, "spins": "parallel", "J_meV": -7.5}, {"pair": "Fe–Fe", "distance_Å": 7.31, "neighbours": 1.5, "spins": "parallel", "J_meV": -3.8}, {"pair": "Fe–Fe", "distance_Å": 7.31, "neighbours": 1.5, "spins": "parallel", "J_meV": -0.1}, {"pair": "Fe–Fe", "distance_Å": 8.95, "neighbours": 24, "spins": "half opposed", "J_meV": {"from": -0.7, "to": 0.2}}]}, "ground_state": {"method": "r²SCAN+U", "program": "dft", "energy_above_hull_meV_per_atom": 156, "magnetic_order": "ferrimagnetic"}, "notes_on_the_results": {"notes": ["An oxide or a halide without a gap is often a false metal, whose couplings can be far from the real crystal's.", "In this calculation it is a metal. The moment on O (0.16 μB) counts as induced, and not as a spin. Induced moments are by Hirshfeld's partitioning.", "All of one atom's couplings add up to: Fe +98.1 meV. In such a sum each counts as positive where it favours this order. The model fades them out between 12 and 24 Å, and each sum is of the faded ones, though the chief couplings are given whole. Pairs that the crystal's symmetry relates have different couplings in this order, which no Heisenberg model on a rigid lattice would give. One cause may be that the order strains the cell, so that the pairs' lengths differ from those listed by up to 0.04 Å. The couplings are therefore averaged, and then add up to: Fe −34.4 meV. In the model, parallel spins lie 17 meV per spin above this order, with the structure held.", "Cooled in UppASD, the model ends in a spiral or canted state, 35 meV per spin below this order. In that state the Fe–Fe pairs at 3.65 Å that are parallel in this order have a mean cosine of −0.50, and the Fe–Fe pairs at 7.31 Å that are parallel in this order have a mean cosine of −0.50. That is for the averaged couplings. With those that were calculated, a small turn lowers this order's energy.", "In a classical Monte Carlo (UppASD) the cooled state orders at 74 K, against 138 K in mean field. Since that state isn't the collinear order that was calculated, neither of its temperatures is given as a value. Couplings from small turns may not hold so far from the calculated order, so they suggest only that turning some spins would lower it. In a ferrimagnet the Curie–Weiss temperature describes only the susceptibility far above the transition, and says little about the transition itself.", "The response is on a k-mesh of 512 points, with a smearing of 0.1 eV.", "A metal's distant couplings converge slowly. In our test on 142 metals of up to 16 atoms, by the force theorem, a k-mesh 1.5 times as fine, with the couplings faded out by 36 Å, changed the mean-field temperature by a median 1%. It changed those stiffnesses and magnon speeds that we would give as values by a median 3%, and one in ten by over 14%, and it reversed the order's stability against small turns in 9 of the metals.", "The remaining notes are on the crystal's structure and ground state.", "In its magnetic order, a distortion strains the crystal by up to 0.6% and shifts atoms by up to 0.05 Å, which is averaged out in the structure that is given.", "The crystal comes out as a metal with its U, which suits insulators: a U favours moments, and an order of charges or orbitals that would open a gap can be missed."]}, "run_times": {"this_property": ["r²SCAN single point (20 atoms, 80 k-points, spin-polarised, light settings): 49 s on 4 vCPUs (Intel Xeon).", "r²SCAN single point with exchange couplings (20 atoms, 8×8×8 k-mesh, spin-polarised): 14 min on 8 vCPUs (Intel Xeon).", "UppASD, classical Heisenberg Monte Carlo temperature scan with the model's ground state (4 spins and 2,412 couplings per cell, supercells of some thousands of spins): 17 min on 2 vCPUs (Intel Xeon).", "Together these used 2.4 vCPU-hours."]}}